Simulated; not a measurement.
{"formula": "La3Ir2Cu4", "space_group": "C2/m", "property": "orbital make-up of the electronic states", "method": {"name": "r²SCAN, with Löwdin's projections of the states", "program": "our DFT code", "known_error": "In our tests on 61 crystals, our DFT code and VASP agreed within 0.05 eV on a centre and 1 point on a share nine times in ten, but another choice of orbitals often changes a share by 10 to 60% of itself, and typically moves a centre by 0.1 eV, or by 0.3 for an early metal's d and 0.7 for a metal's p."}, "notes": ["Our DFT code projects the states on free atoms' orbitals, made orthogonal by Löwdin's method, and our own script averages over energy, so counts and shares are approximate.", "A shell's centre is the mean energy of the middle 80% of its filled states, over all its element's atoms, and its marks are the means around their 10% and 90% points. Its count includes its share of the bonds, so a formally empty shell has one too.", "Energies are from the Fermi level, and states are counted down to −12 eV, or −17 for La 5d. A shell may have gaps between its marks, so its centre is a mean and needn't be a level. Weight in a distant band can pull a mark far out, and the centre too.", "Densities of states are of both spins, and are converged to about 5%, except beside narrow peaks and in dips. Those at the Fermi level are averaged over about 0.1 eV, so beside a steep edge they take in its tail.", "The rest of the states lies in shells that aren't named, such as most elements' outer s, or in no orbital, as between the atoms. Most metals' empty p shells aren't projected on, so their neighbours' counts and shares take in part of that weight.", "The d shell of La is wide enough to take in part of the neighbours' states, so its weight in the filled states and at the Fermi level can be too high.", "The f shell of La is empty in the free atom, so its count is mixed in from other states, and its weight in the filled states and at the Fermi level depends much on the projection.", "These states are calculated without spin–orbit coupling, which would split Ir 5d."], "values": {"filled_shells": {"La 5d": {"electrons_per_atom": 2.2, "centre_eV": -2.72, "lower_mark_eV": -4.8, "upper_mark_eV": -0.5}, "La 4f": {"electrons_per_atom": 0.2, "centre_eV": -2.08, "lower_mark_eV": -3.8, "upper_mark_eV": -0.4}, "Ir 5d": {"electrons_per_atom": 8.2, "centre_eV": -2.4, "lower_mark_eV": -4.0, "upper_mark_eV": -1.1}, "Cu 3d": {"electrons_per_atom": 9.7, "centre_eV": -3.1, "lower_mark_eV": -3.9, "upper_mark_eV": -1.9}}, "states_at_the_fermi_level_per_eV_per_atom": 0.47, "mean_states_per_eV_per_atom_in_ranges_from_the_fermi_level": {"−1.5 to 0 eV": 0.58, "−0.3 to 0 eV": 0.44, "0 to 0.3 eV": 0.63, "0 to 1.5 eV": 0.76}, "shares_at_the_fermi_level_percent": {"La 5d": 42, "Ir 5d": 18, "Cu 3d": 10, "La 4f": 4, "the rest": 26}, "states_at_the_fermi_level_per_eV_per_atom_of_its_element": {"La 5d": 0.6, "La 4f": 0.052, "Ir 5d": 0.38, "Cu 3d": 0.11}}, "structure": {"cell": {"a": 11.066, "b": 4.217, "c": 8.417, "beta": 106.85}, "sites": [["La", "2a", 0, 0, 0], ["La", "4i", 0.3222, 0, 0.3466], ["Ir", "4i", 0.3894, 0, 0.7272], ["Cu", "4i", 0.0399, 0, 0.3813], ["Cu", "4i", 0.2753, 0, 0.9445]], "relaxed_in": "r²SCAN", "starting_structure": "a calculated one from the Alexandria database"}, "ground_state": {"method": "r²SCAN", "program": "our DFT code", "energy_above_hull_meV_per_atom": 44, "magnetic_order": "none"}, "notes_on_the_results": {"notes": ["Within 1.5 eV of the Fermi level the density of states, per eV and atom and averaged over about 0.1 eV, is highest (1.69) at the lower end of that range. Within 1.5 eV of the Fermi level it is lowest (0.28) at −1.10 eV."]}, "run_times": {"this_property": ["Our DFT code, r²SCAN single point with density of states (9 atoms, 405 k-points, 2,312-point k-mesh for the density of states): 49 s on 16 vCPUs (AMD EPYC)."]}}